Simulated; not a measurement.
{"property": "core-level binding energies and their shifts (XPS)", "surface": "bare Al(111)", "species": "What this step leaves on the surface.", "step": "Dissociative adsorption, on bare Al(111): CoCp₂ dissociates at its bond to Cp", "equation": "CoCp₂ → Co(C₅H₅)* + C₅H₅*", "notation": "A star marks what is bound to the surface. Cp is cyclopentadienyl.", "molecules": ["CoCp₂, bis(cyclopentadienyl)cobalt"], "structure_from": "r²SCAN+rVV10 in our DFT code relaxed it, after a search with a learned potential. In that functional the step's energy is -1.99 eV, where a negative one is downhill. That doesn't show that the step occurs, and the product may have lower forms.", "series": ["Core levels after a step on several surfaces: CoCp₂ dissociates at its bond to Cp, changing the surface", "Core levels after a step on bare Al(111): M(C₅H₅)₂ dissociates at its bond to Cp, changing the central atom M"], "slab": "The slab was cut from the bulk crystal, with 4 atomic layers. The lowest 2 are held at the bulk's places. Here its cell has 64 Al, Co, 10 C and 10 H in all, on 1.10 nm², which makes 0.91 of the added species per nm².", "definition": "A binding energy is the energy that takes one electron out of that atom's core shell, with the other electrons relaxed and the nuclei held, as in the main line of an X-ray photoelectron spectrum (XPS). It counts from the Fermi level. For a shift from a gas, the clean face's work function is added. A shift is this line less the other, so that a positive one is a higher binding energy. Its initial-state part is the change in the depth of the shell's Kohn–Sham level without a hole, and its final-state part is the rest, which is negative where the hole is better screened. Satellites, multiplets and vibrations are left out.", "method": "Plane-wave PAW DFT in VASP 6.6.1, in r²SCAN, RPBE and PBEsol, all on that one structure, with a cutoff of 450 eV, real-space projectors, Gaussian smearing of 0.15 eV, a Γ-centred 3×3 mesh, and the Coulomb kernel cut off across the vacuum. The PAW files are Al_GW, Co, C and H. Each energy is the difference of two self-consistent total energies, with and without the hole (ΔSCF). The hole is spherical and has no spin, and the rest of the core is frozen. The runs have no spin. The electron goes to the Fermi level. Our own classical correction, for a charge and its mirror image with the calculated dipole, takes out the repulsion of the hole's periodic images. Charges are Bader's, from critic2, and count the hole's own. They're only a rough guide to a shift, since a hole makes its atom's basin swell, and the border between two atoms of one element moves easily. So a species' gain of Bader electrons overstates what the hole draws from the slab, most of all where its atom is bonded to the surface. A bond here is a distance within about 0.4 Å of the sum of two covalent radii.", "scale": "The calculation gives only differences, so each functional is made to match one measured line of each element, which no shift depends on: Co 2p3/2 at 778.06 eV from the Fermi level in CoTe₂ (as given by Shelke et al., 2025); C 1s at 290.84 eV in CH4 gas (as given by Wang and Chong, 2025); Al 2p3/2 at 72.7 eV from the Fermi level in aluminium (as given by Preobrajenski et al., 2021).", "known_errors": "Our lab check was on faces of metals, clean and with atoms or small molecules. r²SCAN missed 19 measured shifts of the substrate's own top atoms by 0.07 eV on average, or 20% of their mean size (RPBE by 0.06 eV and PBEsol by 0.06 eV), and by 0.1 at most, and had the right sign in 15 of the 15 of 0.2 eV or more. It missed 34 binding energies by 0.20 eV on average, or 0.05% (RPBE by 0.26 eV and PBEsol by 0.27 eV), and by 0.7 at most. In a change of those from one species or surface to another it missed by 0.29 eV, or 23% of the changes' mean size. That met our own marks. It had no case like this one, with such a species on this sort of substrate, so these values' errors may be larger. A transition metal's own line in a compound is less sure: r²SCAN missed 6 measured shifts of Ti, Cr, Fe and Co between gases by 0.45 eV on average, or 18% (HSE06 by 0.30 eV). The scale of Co is set in a metallic crystal, and carries over to other materials less well. On such scales r²SCAN's binding energies of gases were off from measurements by -0.1 to +0.1 eV for Sn, -1.2 to -0.3 eV for Ti, -1.1 to -0.3 eV for Cr, +0.3 to +0.4 eV for Fe and +0.2 to +0.9 eV for Co (at most 0.3%), and no other element was tested. A distance between such a line and another element's has that error too, and shifts between like compounds should be surer. On the molecules by which we chose the PAW files, r²SCAN's shifts differed on average from those of all-electron PySCF, whose whole core relaxes, by 0.04 eV for Co (5%; 2 molecules; 0.17 eV in the final-state part alone), 0.05 eV for C (1%; 10 molecules; 0.03 eV in the final-state part alone) and 0.15 eV for Al (6%; 6 molecules; 0.09 eV in the final-state part alone). In tests on Al, Cu or Ru, a line moved by 0.02 eV on average and 0.07 at most with the holes twice as far apart, at the same coverage (6 holes, in PBEsol); by 0.01 eV on average and 0.02 at most with a finer k-mesh (6 holes, in PBEsol); by 0.04 eV on average and 0.14 at most with a cutoff of 600 eV and exact projectors (6 holes, in r²SCAN). At the top of a tall species the holes' distance moved one by 0.11 eV. No thicker slab of a metal was tested. No shift of a surface species from a free molecule was checked against measurements, and such a one also has the error of the face's vacuum level. The lines are for this coverage, and include the field of the species in the other cells. In three PBEsol tests outside metals, a quarter of the coverage moved a line by 0.14 to 0.37 eV, or 14 to 27% of the species' change to the vacuum level. A line also depends on its structure: bonds 0.02 Å shorter moved one molecule's Hf 4f by 0.22 eV.", "substrate": {"about": "Its own lines are of a hole in a supercell of 64 atoms of the bulk crystal, at the slab's calculated lattice. The scales' crystals have lattices of their own, so even a pure metal's line can differ a little from the one that sets its scale.", "binding_energy_eV": {"Al 2p3/2": {"r²SCAN": 72.65, "RPBE": 72.64, "PBEsol": 72.64}}, "clean_face's_work_function_eV": {"r²SCAN": 4.07, "RPBE": 3.97, "PBEsol": 4.1}, "work_function_with_the_species_in_r²SCAN_eV": 3.77}, "lines": [{"line": "Co 2p3/2", "atom": "Co1", "which_is": "Co in C5H5Co, bonded to 5 C, and to 4 Al of the surface", "atoms_like_it_with_itself": 1, "bond_lengths_ang": {"C": [2.07, 2.08, 2.08, 2.08, 2.08], "surface Al": [2.27, 2.28, 2.52, 2.65]}, "height_over_the_clean_face's_outermost_heavy_atom_ang": 1.5, "binding_energy_eV": {"r²SCAN": 778.49, "RPBE": 778.52, "PBEsol": 778.53}, "shifts": [{"from": "free CoCp(CO)2's Co bonded to 7 C", "eV": {"r²SCAN": -3.91, "RPBE": -3.85, "PBEsol": -3.8}, "initial-state_part_in_r²SCAN_eV": -0.7, "final-state_part_in_r²SCAN_eV": -3.21}], "in_r²SCAN": {"bader_charge_without_and_with_the_hole_e": [-1.57, -1.19], "species'_gain_of_bader_electrons_with_the_hole": 0.6, "correction_for_the_hole's_images_already_included_eV": 0.0}}, {"line": "C 1s", "atom": "C2", "which_is": "C in C5H5, bonded to H and 2 C, and to Al of the surface", "atoms_like_it_with_itself": 1, "bond_lengths_ang": {"H": [1.08], "C": [1.43, 1.44], "surface Al": [2.31]}, "height_over_the_clean_face's_outermost_heavy_atom_ang": 2.6, "binding_energy_eV": {"r²SCAN": 284.25, "RPBE": 284.22, "PBEsol": 284.33}, "shifts": [{"from": "free CH4's C bonded to 4 H", "eV": {"r²SCAN": -2.52, "RPBE": -2.66, "PBEsol": -2.41}, "initial-state_part_in_r²SCAN_eV": 1.24, "final-state_part_in_r²SCAN_eV": -3.76}], "in_r²SCAN": {"bader_charge_without_and_with_the_hole_e": [-0.4, -1.36], "species'_gain_of_bader_electrons_with_the_hole": 0.55, "correction_for_the_hole's_images_already_included_eV": -0.02}}, {"line": "C 1s", "atom": "C3", "which_is": "C in C5H5Co, bonded to H, 2 C and Co", "atoms_like_it_with_itself": 5, "bond_lengths_ang": {"H": [1.08], "C": [1.42, 1.43], "Co": [2.08]}, "height_over_the_clean_face's_outermost_heavy_atom_ang": 3.1, "binding_energy_eV": {"r²SCAN": 284.72, "RPBE": 284.68, "PBEsol": 284.77}, "shifts": [{"from": "free CH4's C bonded to 4 H", "eV": {"r²SCAN": -2.05, "RPBE": -2.19, "PBEsol": -1.97}, "initial-state_part_in_r²SCAN_eV": 1.79, "final-state_part_in_r²SCAN_eV": -3.84}], "in_r²SCAN": {"bader_charge_without_and_with_the_hole_e": [-0.14, -1.25], "species'_gain_of_bader_electrons_with_the_hole": 0.72, "range_of_the_like_atoms'_initial-state_shifts_from_this_one_eV": [-0.02, 0.06], "correction_for_the_hole's_images_already_included_eV": -0.02}}, {"line": "C 1s", "atom": "C4", "which_is": "C in C5H5, bonded to H and 2 C", "atoms_like_it_with_itself": 4, "bond_lengths_ang": {"H": [1.08], "C": [1.4, 1.43]}, "height_over_the_clean_face's_outermost_heavy_atom_ang": 2.8, "binding_energy_eV": {"r²SCAN": 284.15, "RPBE": 284.11, "PBEsol": 284.22}, "shifts": [{"from": "free CH4's C bonded to 4 H", "eV": {"r²SCAN": -2.62, "RPBE": -2.76, "PBEsol": -2.52}, "initial-state_part_in_r²SCAN_eV": 1.2, "final-state_part_in_r²SCAN_eV": -3.82}], "in_r²SCAN": {"bader_charge_without_and_with_the_hole_e": [-0.18, -1.3], "species'_gain_of_bader_electrons_with_the_hole": 0.56, "range_of_the_like_atoms'_initial-state_shifts_from_this_one_eV": [-0.01, 0.24], "correction_for_the_hole's_images_already_included_eV": -0.02}}, {"line": "Al 2p3/2", "atom": "Al5", "which_is": "surface Al bonded to 7 Al, and to C of the species", "atoms_like_it_with_itself": 1, "bond_lengths_ang": {"Al": "2.76 to 2.99", "species C": [2.31]}, "height_over_the_clean_face's_outermost_heavy_atom_ang": 0.3, "binding_energy_eV": {"r²SCAN": 72.99, "RPBE": 73.02, "PBEsol": 73.02}, "shifts": [{"from": "the substrate's own line", "eV": {"r²SCAN": 0.34, "RPBE": 0.37, "PBEsol": 0.38}, "initial-state_part_in_r²SCAN_eV": 0.37, "final-state_part_in_r²SCAN_eV": -0.03}], "in_r²SCAN": {"bader_charge_without_and_with_the_hole_e": [0.56, -0.73], "correction_for_the_hole's_images_already_included_eV": 0.0}}, {"line": "Al 2p3/2", "atom": "Al6", "which_is": "surface Al bonded to 9 Al, and to Co of the species", "atoms_like_it_with_itself": 1, "bond_lengths_ang": {"Al": "2.81 to 2.96", "species Co": [2.52]}, "height_over_the_clean_face's_outermost_heavy_atom_ang": 0.1, "binding_energy_eV": {"r²SCAN": 72.8, "RPBE": 72.83, "PBEsol": 72.86}, "shifts": [{"from": "the substrate's own line", "eV": {"r²SCAN": 0.15, "RPBE": 0.19, "PBEsol": 0.21}, "initial-state_part_in_r²SCAN_eV": 0.19, "final-state_part_in_r²SCAN_eV": -0.04}], "in_r²SCAN": {"bader_charge_without_and_with_the_hole_e": [0.58, -0.88], "correction_for_the_hole's_images_already_included_eV": 0.0}}, {"line": "Al 2p3/2", "atom": "Al7", "which_is": "surface Al bonded to 8 Al, and to Co of the species", "atoms_like_it_with_itself": 2, "bond_lengths_ang": {"Al": "2.63 to 2.93", "species Co": [2.27]}, "height_over_the_clean_face's_outermost_heavy_atom_ang": -0.1, "binding_energy_eV": {"r²SCAN": 72.27, "RPBE": 72.33, "PBEsol": 72.35}, "shifts": [{"from": "the substrate's own line", "eV": {"r²SCAN": -0.38, "RPBE": -0.31, "PBEsol": -0.29}, "initial-state_part_in_r²SCAN_eV": -0.45, "final-state_part_in_r²SCAN_eV": 0.07}], "in_r²SCAN": {"bader_charge_without_and_with_the_hole_e": [0.56, -1.39], "correction_for_the_hole's_images_already_included_eV": 0.0}}, {"line": "Al 2p3/2", "atom": "Al8", "which_is": "surface Al bonded to 8 Al, and to Co of the species", "atoms_like_it_with_itself": 1, "bond_lengths_ang": {"Al": "2.75 to 2.96", "species Co": [2.65]}, "height_over_the_clean_face's_outermost_heavy_atom_ang": 0.2, "binding_energy_eV": {"r²SCAN": 72.83, "RPBE": 72.86, "PBEsol": 72.89}, "shifts": [{"from": "the substrate's own line", "eV": {"r²SCAN": 0.18, "RPBE": 0.22, "PBEsol": 0.25}, "initial-state_part_in_r²SCAN_eV": 0.27, "final-state_part_in_r²SCAN_eV": -0.09}], "in_r²SCAN": {"bader_charge_without_and_with_the_hole_e": [0.54, -0.83], "correction_for_the_hole's_images_already_included_eV": 0.0}}], "agreement_of_the_functionals": {"shifts_whose_sign_they_agree_on": 8, "shifts_whose_sign_they_disagree_on": 0, "their_mean_span": "0.14 eV, or 9% of the shifts' mean size"}, "clean_face's_top_atoms'_binding_energies_in_r²SCAN_eV": ["Al bonded to 9 Al, 0.0 Å deep: 72.58", "Al bonded to 12 Al, 2.3 Å deep: 72.63"], "structure": {"about": "In Å, with z along the outward normal. The atoms with lines are numbered, and the rest of the species and the slab's nearest atoms follow.", "cell_ang": [[11.281, 0.0, 0.0], [-5.641, 9.77, 0.0], [0.0, 0.0, 21.0]], "atoms": ["Co1 0.00 0.00 0.00", "C2 -2.05 6.08 1.13", "C3 -0.04 -1.28 1.64", "C4 0.23 5.92 1.30", "Al5 -2.29 6.25 -1.17", "Al6 1.85 -1.03 -1.37", "Al7 -0.94 -1.38 -1.54", "Al8 -1.99 1.16 -1.31", "C -0.32 4.60 1.36", "C -0.83 6.82 1.22", "C -1.70 4.70 1.28", "H 0.26 3.69 1.47", "H 1.28 6.18 1.42", "H -0.75 7.90 1.25", "H -3.03 6.49 1.34", "H -2.41 3.89 1.34", "C 1.16 -0.50 1.65", "C 0.79 0.88 1.71", "C -0.63 0.95 1.74", "C -1.14 -0.38 1.70", "H -0.10 -2.36 1.61", "H 2.17 -0.89 1.66", "H 1.48 1.70 1.76", "H -1.21 1.85 1.82", "H -2.19 -0.66 1.71", "Al 0.73 1.54 -1.51", "Al -2.26 -3.66 -1.48", "Al -0.80 -2.80 -3.81", "Al 0.55 6.22 -1.40", "Al -5.02 6.05 -1.53", "Al -2.22 -0.34 -3.76", "Al -3.70 -1.17 -1.51", "Al 0.59 -0.33 -3.80", "Al -0.90 8.69 -1.53", "Al -0.82 3.83 -1.49", "Al -0.81 2.12 -3.76", "Al -2.12 11.13 -1.50", "Al -3.58 3.65 -1.52", "Al -3.63 7.00 -3.74", "Al -2.25 9.46 -3.78", "Al -4.95 1.27 -1.44", "Al -0.85 7.00 -3.75", "Al -2.23 4.58 -3.77", "Al -3.61 2.09 -3.78", "Al 2.06 3.81 -1.50"]}, "run_times": ["the ground state of a slab in VASP, in PBEsol and then RPBE and then r²SCAN (85 atoms): 753 s on 16 vCPUs (AMD EPYC).", "a core hole of a slab in VASP, in PBEsol and then RPBE and then r²SCAN, 8 runs (85 atoms): 455 to 1,645 s each on 16 vCPUs (AMD EPYC, Intel Xeon)."]}